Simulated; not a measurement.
{"fragment": "H", "formula": "H", "covered_by": "CH3*, 8 in the cell, or 7.8 a nm²", "face": "IrAl(110)", "about": "Part of a network of reactions for the thermal atomic layer deposition of IrAl on itself. The slab was cut from the crystal at rev-vdW-DF2's lattice (a = 3.006 Å), and is 6.5 Å thick, with its lowest 50% of atoms held and Al and Ir outermost. In rev-vdW-DF2 it had the lowest surface energy, by only 1 to 3%, of 8 endings of 5 low-index faces that aren't polar, each in its smallest cell, at chemical potentials midway between those of the film's equilibria with its two neighbouring solids. In rev-vdW-DF2's tests of this slab with Cl, CO and an adatom, a finer k-mesh than the energies' moved an energy of adsorption by up to 0.04 eV (2.2%), a wider cell (where the site was the same) by 0.02 eV (1.0%), and more held layers by 0.08 eV (4.1%), where the percentages are of those energies' mean size.", "method": "Plane-wave PAW DFT in our DFT code. rev-vdW-DF2 made the structures and vibrations, from starts that learned potentials proposed, and r²SCAN+rVV10, optB88-vdW and RPBE are single points on those structures. optB88-vdW is close kin to rev-vdW-DF2, so their agreement shows little. RPBE has no dispersion, so it binds large fragments too weakly, to the slab and to each other. A star marks what is adsorbed. Energies are electronic, with no zero-point energy unless they say so. PET-MAD ran with D3 dispersion. The slab is Al32Ir32, with its lowest 32 atoms held, in a cell of 1.02 nm² by 22.5 Å, with a dipole correction. Its k-mesh is 2×2 shifted for structures and 3×3 for energies, which are extrapolated from a Gaussian smearing of 0.2 eV. Each energy had a search for lower electronic states. rev-vdW-DF2's also tested for a magnet, and the other methods have spin only where it found one. In a bond or a structure the slab's atoms are marked (s) and the layer's (l), and z is from the slab's highest atom under the layer alone. Atoms count as bonded within 1.22 times the sum of their covalent radii plus 0.1 Å, and hollows of different stacking aren't told apart. Wavenumbers are with the slab held still, so by the reduced mass the stretch of a bond to one of its atoms is too low, by up to about half where that atom is much the lighter. The layer is held still too, so the stretch of a heavy atom's bond to one of its light atoms can be several times too low. The layer's copies are spectators, and whatever the equation names is added to them. Every structure has that same count, which stay whole on the slab but are arranged anew, and its energy is taken against the layer alone, as its own search arranged it, which needn't be the lowest way. What is added can squeeze the spectators into the rest of a small cell, which can cost more than on a wide face at this coverage. Only a metal atom that is added, bare or in a complex, may bond to spectators, and not if one of its ligands is their like. Any other bond to one counts as another species, and so as another step. Whether such a layer would form, or last at a process's temperature, isn't tested here.", "the_layer_alone_in_rev-vdW-DF2": {"copies_by_their_bonds": {"C to 1 Ir": 8}}, "known_errors": ["Against 9 binding energies of H, O and small molecules on Ru, Rh and Ir, derived from measurements, the mean absolute error was 0.33 eV (29% of the mean size) in rev-vdW-DF2, 0.49 (43%) in r²SCAN+rVV10, 0.33 (29%) in optB88-vdW and 0.29 (25%) in RPBE. In rev-vdW-DF2, all of them were too strong. RPBE's error is mostly that of NH₃ and two alkanes, which it binds too weakly or not at all. In rev-vdW-DF2, 7 differences between them of over 0.2 eV (0.61 on average) were 25% off, and 100% had the right sign. So rev-vdW-DF2 missed our pass mark (0.2 eV and 25%, with differences under 50% off and 85% right in sign). Trends between faces are barely tested. No measured case had a halogen, a precursor or a large ligand, or was on Mo or a compound.", "That check is of clean faces. Among spectators only two values were checked, water's binding among O on Ru and CO's barrier to burning among O on Rh (with 0.44 of a layer, against the measured 0.5), and the mean absolute error was 0.18 eV (20% of the mean size) in rev-vdW-DF2, 0.33 (37%) in r²SCAN+rVV10, 0.18 (21%) in optB88-vdW and 0.27 (30%) in RPBE. These are too few for a pass.", "A lower arrangement may exist. A fragment that is no step's reactant has seldom had such a start.", "Of 161 random states and tops on covered faces, a search twice as long from another seed found one lower by over 0.1 eV for 29 (18%), by 1.12 eV at most, and only a higher one for 25. It found one for 1 of the 2 that had none.", "In 14 random cases with no spin in the narrower cells, VASP's r²SCAN+rVV10 gave the saddles' heights over their two ends within 0.008 eV of this program's on average (1.0% of their mean size), and 0.04 eV at worst."], "search": "The learned potential PET-MAD relaxed 72 starts, and then 32 changes to the lowest. Some were set aside, as a spectator rose out of contact with the slab (8 starts); a spectator broke up (8 starts). Another learned potential relaxed the lowest again. DFT relaxed 3 of the proposed structures.", "reaction": "0.5 H2(g) → H*", "its_energy_eV": {"covered": {"rev-vdW-DF2": -0.38, "r²SCAN+rVV10": -0.59, "optB88-vdW": -0.3, "RPBE": -0.22, "range": "0.37 eV, 99% of their mean size (0.29 eV without RPBE)", "signs": "agree"}, "clean": {"rev-vdW-DF2": -0.62, "r²SCAN+rVV10": -0.73, "optB88-vdW": -0.57, "RPBE": -0.52}}, "rise_from_the_clean_face_eV": {"rev-vdW-DF2": 0.24, "r²SCAN+rVV10": 0.14, "optB88-vdW": 0.27, "RPBE": 0.3, "range": "0.16 eV, 67% of their mean size (0.13 eV without RPBE)", "signs": "agree"}, "in_rev-vdW-DF2": {"bonded": "H to 1 Ir", "bonded_on_the_clean_face": "H to 1 Ir", "bonds_to_the_slab_Å": {"H1–Ir(s)": [1.63]}, "bader_charge_e": -0.28, "work_function_eV": {"the_layer_alone": 4.68, "with_it": 4.6}, "wavenumbers_cm-1": "543 843 1979", "to_the_nearest_spectators_Å": ["H1–C(l) 2.41", "H1–H(l) 2.44", "H1–H(l) 2.44"], "structure_Å": "H1 0.00 0.00 1.11; Ir(s) 0.98 -0.69 0.00; C(l) 1.85 -1.30 1.95; H(l) 1.42 1.47 2.45; H(l) -0.91 -1.82 2.45"}, "run_times": ["a search for a fragment's layers with the learned potential PET-MAD (120 atoms): 3,620 s on 16 vCPUs (AMD EPYC).", "anneals by molecular dynamics, and relaxations with a learned potential, and not DFT (96 atoms): 105 s on one shared H100.", "relaxations with a learned potential, and not DFT, 2 runs (96 to 97 atoms): 1 to 2 s each on one shared H100.", "rev-vdW-DF2 relaxation of a slab in our DFT code, 7 runs (96 to 97 atoms): 58 to 180 s each on 16 vCPUs (AMD EPYC, Intel Xeon).", "rev-vdW-DF2 single point on a slab in our DFT code, with a search for lower electronic states, 3 runs (96 to 97 atoms): 17 to 391 s each on 16 vCPUs (AMD EPYC, Intel Xeon).", "a search for a fragment's poses with the learned potential PET-MAD (65 atoms): 64 s on 16 vCPUs (Intel Xeon).", "a search for a fragment's poses among spectators with the learned potential PET-MAD (97 atoms): 183 s on 16 vCPUs (Intel Xeon).", "r²SCAN+rVV10 single point on a slab in our DFT code, with a search for lower electronic states, 2 runs (96 to 97 atoms): 110 to 306 s each on 16 vCPUs (AMD EPYC, Intel Xeon).", "optB88-vdW single point on a slab in our DFT code, with a search for lower electronic states, 2 runs (96 to 97 atoms): 28 to 31 s each on 16 vCPUs (AMD EPYC).", "RPBE single point on a slab in our DFT code, with a search for lower electronic states, 2 runs (96 to 97 atoms): 29 to 31 s each on 16 vCPUs (AMD EPYC, Intel Xeon).", "rev-vdW-DF2 force constants of an adsorbate by finite differences in our DFT code (97 atoms): 89 s on 16 vCPUs (Intel Xeon)."]}